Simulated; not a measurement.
{"formula": "Sr2SeS", "space_group": "P4/nmm", "property": "band gap", "method": {"name": "HSE06, without phonons or spin–orbit coupling, but for the values that name the coupling", "program": "dft", "known_error": "In our tests on 150 semiconductors to which it gave 1 to 4 eV, HSE06 missed the measured gap by 0.3 eV on average, and was up to about 1 eV too narrow in ionic ones."}, "notes": ["The change that spin–orbit coupling makes to the gap is from HSE06 made self-consistent with it.", "In our tests on 16 gaps under 4 eV, HSE06 with the coupling was 0.2 eV narrower than measured on average, and it can be 1 eV narrower in an ionic crystal."], "structure": {"origin_choice": 2, "cell": {"a": 4.339, "c": 12.253}, "sites": [["Sr", "2c", 0.25, 0.25, 0.1206], ["Sr", "2c", 0.25, 0.25, 0.6299], ["Se", "2c", 0.25, 0.25, 0.3735], ["S", "2c", 0.25, 0.25, 0.8769]], "relaxed_in": "r²SCAN+rVV10", "starting_structure": "a calculated one from the Open Quantum Materials Database"}, "values": {"band_gap_eV": 3.14, "gap_type": "direct", "valence_top_at": "Γ", "conduction_bottom_at": "Γ", "least_direct_gap_eV": 3.14, "band_gap_with_spin_orbit_eV": 3.01, "least_direct_gap_with_spin_orbit_eV": 3.01}, "ground_state": {"method": "r²SCAN+rVV10", "program": "dft", "energy_above_hull_meV_per_atom": 9, "band_gap_eV": 2.63, "magnetic_order": "none"}, "run_times": {"this_property": ["HSE06 single point with band energies (8 atoms, 36 k-points, bands at 1 k-point): 10 s on 16 vCPUs (AMD EPYC).", "r²SCAN+SOC single point with band energies (8 atoms, 32 k-points, with a search for the band edges over many further k-points): 8 s on 16 vCPUs (AMD EPYC).", "HSE06+SOC single point (8 atoms, 36 k-points): 51 s on 16 vCPUs (AMD EPYC).", "r²SCAN single point, 2 runs (8 atoms): 8 s (36 k-points) and 10 s (243 k-points) on 4 vCPUs (AMD EPYC).", "r²SCAN single point with band energies, 3 runs (8 atoms, 36 k-points): from 6 s (bands at 5 k-points) to 11 s (bands at 40 k-points) on 4 vCPUs (AMD EPYC), summing to 24 s.", "Together these used 21 vCPU-minutes."]}}